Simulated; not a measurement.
{"film": "amorphous InGaZnO₄", "gas": "NH₃", "bond": "Ga–O", "reaction": "Ga–O + NH₃ → Ga–NH₂ + H–O", "method": "Plane-wave PAW DFT in VASP 6.6.1, at Γ, in fixed periodic cells with one molecule and no spin. The learned potential PET-MAD, with D3(BJ), proposed paths from each bond's roomiest sides, chose the bonds that DFT repeats, and chose the optimiser's steps. r²SCAN+rVV10 converged every minimum and saddle on its own forces at 400 eV, and relaxed down both sides of each saddle. Vibrations, and the energies that an outcome or a doubt quotes, are also at those settings. The other energies are single points at those structures, at 600 eV and with harder PAW datasets for most non-metals, in r²SCAN+rVV10, r²SCAN, rev-vdW-DF2 and PBE0-D3(BJ), of which the last three may prefer other structures. The top and the products were also tried as a triplet and with opposed spins, in r²SCAN+rVV10.", "cells": "The film is modelled by 6 periodic cells, with no surface, which were chosen from 8 for a low energy and a wide gap. First the learned potential PET-MAD-S 1.6 quenched them from the melt at a median of about 60 K/ps, with springs to keep hot anions from pairing. r²SCAN, in an earlier build of our DFT code, then aged each by keeping whichever of over 100 local disturbances lowered it, and r²SCAN+rVV10 relaxed it to zero stress. This record uses 3 of them, with their atoms relaxed again in VASP.", "atoms_in_a_cell": {"Ga": 15, "In": 15, "O": 60, "Zn": 15}, "check_against_measurements": "These reactions missed our check against the literature, which is thin, and covers only H₂O and H₂ at Si–O, Ge–O, Si–Si and Si–N. With zero-point energies, r²SCAN+rVV10's lowest energies of reaction were 0.5 to 1.6 eV under four measured enthalpies, in silica, a sodium silicate and amorphous silicon, with one sign right. That mean error of 1.1 eV, or 530% of their size, misses both our first mark of 35% and the looser 0.3 eV that replaced it. Looking afterwards, we found each measured value between our lowest and typical ones, so these quickly made cells' most strained bonds are probably weaker than those that such measurements see. Only two of three measured orders were right, as H₂ came out harder to free from silicon than from its nitride. Two barriers met their mark of 25% on average, which says little: H₂'s release from silicon was 36% too high, and SiO₂'s typical barrier for H₂O matched a value that a model only extrapolates from the growth of cracks.", "known_errors": "In 14 such reactions of small molecules, all four functionals put the top too low against CCSD(T), by 0.16 to 0.23 eV on average (12 to 18%). So their agreement doesn't bound the error, and a rate may be 10³ to 10⁴ times too high at 25 °C, though tunnelling would raise the true one. Their energies of reaction were 0.03 to 0.05 eV off (4 to 8%). At 26 bonds in films, none of them a sulphide or selenide, our second DFT code agreed in r²SCAN+rVV10 to about 0.01 eV (1 to 2%). So did a 2×2×2 mesh, but for In₂O₃ and silicon's Si–Si, where it was 0.05 to 0.08 eV higher (3 to 13%). The search can miss the molecule's lowest pose near a bond, which leaves a barrier too low. The rest is by the learned potential. In a cell twice as wide, tops moved by 0.05 eV on average (3%) and products by 0.08 eV (13%), mostly down. The choice of random bonds leaves a typical value unsure by about 0.2 eV (11% of a top, and 27% of an energy of reaction), and a lowest value depends on these cells' few most strained bonds. The search is less sure in a film with a metal. In three of six such cases, twice the effort found a top or products 0.3 to 0.4 eV lower (about half the lowest values' mean size). It moved medians by up to 0.4 eV (45% of their mean size) for H₂O, and by up to 1.9 eV (160%) for HBr in Al₂O₃, so a large molecule's typical values in a dense film mean little.", "definitions": "The molecule H–Y splits across one of the film's bonds M–X, to give M–Y and X–H. Here M is Ga, X is O, and Y is the molecule's N. At a metal, Y usually ends among several cations, of which M is only one and needn't be the nearest, so a film's different bonds can give much the same products. Energies over the free gas include the strain of making room in a cell of fixed volume, which a surface would spare, and which can outweigh the bonds' own energies in a dense film or for a large molecule. The molecule reacts alone, inside the film. A second molecule, a surface, a charge or a radical can lower the barrier greatly. Other reactions, as where H goes to an atom that isn't bonded to M, weren't searched, and may be easier or end lower. These products too may lie lower once they have moved further apart. The top is the path's highest saddle, and the barrier counts from the lowest minimum found before it, which is usually the intact molecule near the bond or bound to M. Its way through the film to that minimum isn't included, and may be the slower step. The potential also proposed other forms of the molecule and of the products near the path's two ends, and the ways between those and the path weren't followed. The energy of reaction is that of the products' lowest form found. Where the film relaxed lower once the gas was taken away, energies count from that. Rates are for one bond, by harmonic transition-state theory, with no tunnelling or back reaction. Only the molecule, M, X and X's own H vibrate, none more softly than 60 cm⁻¹. A prefactor goes with the barrier as given, and so holds the zero-point term. The rate at 1 bar is the rate once there times the chance that a molecule is there, in equilibrium with an ideal gas, and free energies have each gas at 1 bar. The film needn't last at these temperatures.", "search": "The cells have 200 such bonds. The potential searched 24 at random, and 24 more whose tops or products were their cell's lowest in a quicker look at the rest. At the random ones it found a saddle at 18, products that didn't last at 4, no path at 1 and the molecule splitting at another bond first at 1. Those counts aren't DFT's.", "summary_eV": {"the lowest top over the free gas": {"r²SCAN+rVV10": 0.17, "r²SCAN": 0.52, "rev-vdW-DF2": 0.42, "PBE0-D3(BJ)": 0.26}, "the barrier at the bond with the lowest top": {"r²SCAN+rVV10": 1.04, "r²SCAN": 1.04, "rev-vdW-DF2": 1.03, "PBE0-D3(BJ)": 1.1}, "the lowest energy of reaction": {"r²SCAN+rVV10": -0.22, "r²SCAN": 0.12, "rev-vdW-DF2": 0.18, "PBE0-D3(BJ)": -0.31, "note": "M and X stay bonded. With the gas taken from the path's start, the film relaxes to a form 0.11 eV over its first, so energies over the bare film may be too high by as much, and the barrier off by as much."}, "a typical top over the free gas": {"r²SCAN+rVV10": 2.19, "r²SCAN": 2.54, "rev-vdW-DF2": 2.49, "PBE0-D3(BJ)": 2.22, "note": "It's over 3 bonds. M and X stay bonded at 3 of them. A doubt at one of them: With the gas taken from the path's start, the film relaxes to a form 0.72 eV over its first, so energies over the bare film may be too high by as much, and the barrier off by as much."}, "a typical barrier": {"note": "None is given at a metal, where it would mostly measure dragging a bound molecule from another cation to a crowded bond."}, "a typical energy of reaction": {"r²SCAN+rVV10": 1.76, "r²SCAN": 2.11, "rev-vdW-DF2": 2.03, "PBE0-D3(BJ)": 1.81, "note": "It's over 3 bonds. M and X stay bonded at 3 of them. A doubt at one of them: With the gas taken from the path's start, the film relaxes to a form 0.72 eV over its first, so energies over the bare film may be too high by as much, and the barrier off by as much."}}, "methods_agree_on": {"the sign of the lowest energy of reaction": false, "the sign of a typical energy of reaction": true, "the order of the bonds' tops": true, "the order of their energies of reaction": true}, "bonds": [{"cell": 2, "atoms_M_and_X": [5, 71], "chosen_for": "being typical", "outcome": "The path has one saddle. The molecule rests on another atom than M, and the barrier includes its move from there, where it may split more easily. With the rest of the film held, the reacting atoms have no unstable vibration at the top, so their softest stands in for it, and any rate is rougher. M and X stay bonded in the products.", "over_the_free_gas_and_the_bare_film_eV": {"before the top": {"r²SCAN+rVV10": 0.26, "r²SCAN": 0.61, "rev-vdW-DF2": 0.57, "PBE0-D3(BJ)": 0.27}, "top": {"r²SCAN+rVV10": 2.06, "r²SCAN": 2.43, "rev-vdW-DF2": 2.28, "PBE0-D3(BJ)": 2.21}, "products": {"r²SCAN+rVV10": 2.0, "r²SCAN": 2.38, "rev-vdW-DF2": 2.21, "PBE0-D3(BJ)": 2.19}}, "barrier_eV": {"r²SCAN+rVV10": 1.8, "r²SCAN": 1.82, "rev-vdW-DF2": 1.71, "PBE0-D3(BJ)": 1.94}, "r²SCAN+rVV10": {"zero-point_energies_to_add_eV": {"before the top": 0.16, "top": 0.05, "products": 0.11}, "bare_film": {"M's_neighbours_Å": "O 1.82, O 1.84, O 1.85, O 1.86", "X's_neighbours_Å": "Ga 1.81, Ga 1.84, Zn 1.97", "angles_at_X_from_M_degrees": [118, 122], "distances_Å": {"M–X": 1.84}, "Bader_charges": {"M": 1.86, "X": -1.28}, "gap_at_Γ_eV": {"r²SCAN+rVV10": 1.32, "PBE0-D3(BJ)": 3.24}}, "before the top": {"distances_Å": {"M–X": 1.84, "M–Y": 3.35, "Y–H": 1.02, "X–H": 2.3}, "Bader_charges": {"M": 1.86, "X": -1.28, "Y": -1.31, "H": 0.44}, "Y's_neighbours_Å": "H 1.02, H 1.03, H 1.03, Zn 2.04", "other_bonds_changed": {"made": {"In–O": 1, "Zn–N(Y)": 1}, "parted": {"In–O": 2}}, "gap_at_Γ_eV": {"r²SCAN+rVV10": 1.55, "PBE0-D3(BJ)": 3.47}}, "top": {"distances_Å": {"M–X": 1.94, "M–Y": 2.31, "Y–H": 1.8, "X–H": 1.01}, "Bader_charges": {"M": 1.89, "X": -1.3, "Y": -1.41, "H": 0.64}, "other_bonds_changed": {"made": {"Ga–O": 1, "In–O": 2, "Zn–N(Y)": 1}, "parted": {"In–O": 3, "O–Zn": 2}}, "gap_at_Γ_eV": {"r²SCAN+rVV10": 1.0, "PBE0-D3(BJ)": 2.79}}, "products": {"distances_Å": {"M–X": 1.98, "M–Y": 2.08, "Y–H": 2.15, "X–H": 0.98}, "Bader_charges": {"M": 1.89, "X": -1.28, "Y": -1.44, "H": 0.63}, "Y's_neighbours_Å": "H 1.02, H 1.03, Zn 2.00, Ga 2.08", "other_bonds_changed": {"made": {"Ga–O": 1, "In–O": 2, "Zn–N(Y)": 1}, "parted": {"In–O": 3, "O–Zn": 1}}, "gap_at_Γ_eV": {"r²SCAN+rVV10": 0.95, "PBE0-D3(BJ)": 2.77}}, "atoms_about_M_at_the_top_Å": "Ga(M) 0.00 0.00 0.00; O 1.57 -0.92 -0.09; O -1.47 -0.91 -0.71; O 0.28 1.16 -1.51; O(X) -0.64 1.31 1.28; H(H) -1.06 0.52 1.75; N(Y) -0.46 -1.16 1.95; Zn 0.95 -2.32 1.13; H 0.02 -0.81 2.77; Zn 1.01 2.71 -0.69; H -1.39 -1.42 2.27; Ga -1.85 2.66 0.78; O 1.48 0.31 2.98; In -2.40 -2.55 0.38; O -3.17 1.59 -0.13; Zn 0.10 1.53 3.46; O -0.05 3.79 0.65; O -0.53 -3.71 1.02; O -3.46 -1.06 1.63; O -1.46 0.75 4.04; O -2.85 2.71 2.37; Zn -0.86 -3.87 2.88", "rates": {"25 °C": {"log10_prefactor_per_s": 14.6, "log10_rate_once_there_per_s": -15.9, "log10_rate_at_1_bar_per_s": -30.9, "its_range_over_the_methods": [-37.2, -30.9], "free_energy_of_reaction_eV": 2.57}, "400 °C": {"log10_prefactor_per_s": 13.9, "log10_rate_once_there_per_s": 0.4, "log10_rate_at_1_bar_per_s": -11.2, "its_range_over_the_methods": [-14.0, -11.2], "free_energy_of_reaction_eV": 3.21}, "900 °C": {"log10_prefactor_per_s": 13.7, "log10_rate_once_there_per_s": 6.0, "log10_rate_at_1_bar_per_s": -4.3, "its_range_over_the_methods": [-5.9, -4.3], "free_energy_of_reaction_eV": 4.02}}}}, {"cell": 2, "atoms_M_and_X": [11, 60], "chosen_for": "being typical", "outcome": "The path has one saddle. The molecule rests on another atom than M, and the barrier includes its move from there, where it may split more easily. M and X stay bonded in the products.", "over_the_free_gas_and_the_bare_film_eV": {"before the top": {"r²SCAN+rVV10": 1.02, "r²SCAN": 1.38, "rev-vdW-DF2": 1.31, "PBE0-D3(BJ)": 1.08}, "top": {"r²SCAN+rVV10": 2.56, "r²SCAN": 2.9, "rev-vdW-DF2": 2.87, "PBE0-D3(BJ)": 2.59}, "products": {"r²SCAN+rVV10": 1.79, "r²SCAN": 2.14, "rev-vdW-DF2": 2.06, "PBE0-D3(BJ)": 1.85}}, "barrier_eV": {"r²SCAN+rVV10": 1.54, "r²SCAN": 1.53, "rev-vdW-DF2": 1.56, "PBE0-D3(BJ)": 1.51}, "r²SCAN+rVV10": {"zero-point_energies_to_add_eV": {"before the top": 0.16, "top": 0.04, "products": 0.14}, "top's_imaginary_wavenumber_with_the_rest_of_the_film_held_per_cm": 299, "bare_film": {"M's_neighbours_Å": "O 1.79, O 1.84, O 1.85, O 1.86", "X's_neighbours_Å": "Ga 1.84, Zn 1.86, Ga 1.92", "angles_at_X_from_M_degrees": [111, 113], "distances_Å": {"M–X": 1.84}, "Bader_charges": {"M": 1.89, "X": -1.28}, "gap_at_Γ_eV": {"r²SCAN+rVV10": 1.32, "PBE0-D3(BJ)": 3.24}}, "before the top": {"distances_Å": {"M–X": 1.87, "M–Y": 2.88, "Y–H": 1.04, "X–H": 2.62}, "Bader_charges": {"M": 1.88, "X": -1.28, "Y": -1.38, "H": 0.52}, "Y's_neighbours_Å": "H 1.02, H 1.02, H 1.04, Zn 1.98", "other_bonds_changed": {"made": {"O(X)–Zn": 1, "Zn–N(Y)": 1}, "parted": {"In–O": 1, "O–Zn": 1}}, "gap_at_Γ_eV": {"r²SCAN+rVV10": 1.23, "PBE0-D3(BJ)": 3.15}}, "top": {"distances_Å": {"M–X": 1.91, "M–Y": 2.48, "Y–H": 1.39, "X–H": 1.08}, "Bader_charges": {"M": 1.89, "X": -1.31, "Y": -1.4, "H": 0.6}, "other_bonds_changed": {"made": {"Zn–N(Y)": 1}, "parted": {"In–O": 1, "O(X)–Zn": 1}}, "gap_at_Γ_eV": {"r²SCAN+rVV10": 1.03, "PBE0-D3(BJ)": 2.83}}, "products": {"distances_Å": {"M–X": 2.01, "M–Y": 1.96, "Y–H": 2.6, "X–H": 0.97}, "Bader_charges": {"M": 1.91, "X": -1.29, "Y": -1.39, "H": 0.6}, "Y's_neighbours_Å": "H 1.02, H 1.03, Zn 1.88, Ga 1.96", "other_bonds_changed": {"made": {"O(X)–Zn": 1, "Zn–N(Y)": 1}, "parted": {"In–O": 1, "O(X)–Zn": 1}}, "gap_at_Γ_eV": {"r²SCAN+rVV10": 1.06, "PBE0-D3(BJ)": 2.91}}, "atoms_about_M_at_the_top_Å": "Ga(M) 0.00 0.00 0.00; O 0.22 1.01 1.46; O -1.49 -1.04 -0.39; O 0.02 0.76 -1.71; O(X) 1.18 -1.49 -0.13; H(H) 1.86 -0.67 -0.33; H 1.91 1.48 -0.57; N(Y) 2.38 0.61 -0.34; H 2.87 0.70 0.55; Zn -0.41 -2.95 -0.44; Ga 1.75 -2.05 1.63; O 0.11 -3.07 1.48; O 2.74 -0.54 2.20; Zn 3.44 -0.13 -1.70; O 2.17 3.33 -1.19; O 3.33 -2.87 0.93; O 3.61 2.12 1.81; Ga 3.81 2.66 -1.94; O 4.87 1.40 -1.19", "rates": {"25 °C": {"log10_prefactor_per_s": 14.8, "log10_rate_once_there_per_s": -11.2, "log10_rate_at_1_bar_per_s": -39.1, "its_range_over_the_methods": [-45.0, -39.1], "free_energy_of_reaction_eV": 2.39}, "400 °C": {"log10_prefactor_per_s": 13.9, "log10_rate_once_there_per_s": 2.4, "log10_rate_at_1_bar_per_s": -15.0, "its_range_over_the_methods": [-17.6, -15.0], "free_energy_of_reaction_eV": 3.05}, "900 °C": {"log10_prefactor_per_s": 13.7, "log10_rate_once_there_per_s": 7.1, "log10_rate_at_1_bar_per_s": -6.6, "its_range_over_the_methods": [-8.1, -6.6], "free_energy_of_reaction_eV": 3.88}}}}, {"cell": 3, "atoms_M_and_X": [3, 81], "chosen_for": "low products", "outcome": "The path has one saddle. The barrier counts from another minimum of the molecule's, which lies 0.65 eV under the path's start. That minimum was found close by in another search, which may not be among these runs. The molecule rests on another atom than M, and the barrier includes its move from there, where it may split more easily. The products' lowest form is 0.52 eV under the path's own end. M and X stay bonded in the products.", "over_the_free_gas_and_the_bare_film_eV": {"before the top": {"r²SCAN+rVV10": -0.87, "r²SCAN": -0.53, "rev-vdW-DF2": -0.61, "PBE0-D3(BJ)": -0.85}, "top": {"r²SCAN+rVV10": 1.22, "r²SCAN": 1.59, "rev-vdW-DF2": 1.48, "PBE0-D3(BJ)": 1.29}, "products": {"r²SCAN+rVV10": -0.22, "r²SCAN": 0.12, "rev-vdW-DF2": 0.18, "PBE0-D3(BJ)": -0.31}}, "barrier_eV": {"r²SCAN+rVV10": 2.09, "r²SCAN": 2.11, "rev-vdW-DF2": 2.09, "PBE0-D3(BJ)": 2.14}, "r²SCAN+rVV10": {"zero-point_energies_to_add_eV": {"before the top": 0.14, "top": 0.0, "products": 0.12}, "top's_imaginary_wavenumber_with_the_rest_of_the_film_held_per_cm": 1334, "bare_film": {"M's_neighbours_Å": "O 1.81, O 1.85, O 1.90, O 1.98, O 2.26", "X's_neighbours_Å": "Ga 1.85, In 2.12, In 2.15", "angles_at_X_from_M_degrees": [97, 150], "distances_Å": {"M–X": 1.85}, "Bader_charges": {"M": 1.92, "X": -1.31}, "gap_at_Γ_eV": {"r²SCAN+rVV10": 1.43, "PBE0-D3(BJ)": 3.34}}, "before the top": {"distances_Å": {"M–X": 1.85, "M–Y": 3.93, "Y–H": 1.03, "X–H": 4.26}, "Bader_charges": {"M": 1.92, "X": -1.31, "Y": -1.32, "H": 0.47}, "Y's_neighbours_Å": "H 1.02, H 1.03, H 1.03, Zn 2.04", "other_bonds_changed": {"made": {"Zn–N(Y)": 1}}, "gap_at_Γ_eV": {"r²SCAN+rVV10": 1.51, "PBE0-D3(BJ)": 3.42}}, "top": {"distances_Å": {"M–X": 1.94, "M–Y": 2.05, "Y–H": 1.31, "X–H": 1.27}, "Bader_charges": {"M": 1.94, "X": -1.31, "Y": -1.4, "H": 0.53}, "other_bonds_changed": {"made": {"Ga–O": 1}}, "gap_at_Γ_eV": {"r²SCAN+rVV10": 1.5, "PBE0-D3(BJ)": 3.34}}, "products": {"distances_Å": {"M–X": 2.0, "M–Y": 2.02, "Y–H": 3.85, "X–H": 0.98}, "Bader_charges": {"M": 1.93, "X": -1.3, "Y": -1.42, "H": 0.6}, "Y's_neighbours_Å": "H 1.02, H 1.03, Ga 2.02, In 2.22", "other_bonds_changed": {"made": {"Ga–O": 1, "In–N(Y)": 1}}, "gap_at_Γ_eV": {"r²SCAN+rVV10": 1.5, "PBE0-D3(BJ)": 3.41}}, "atoms_about_M_at_the_top_Å": "Ga(M) 0.00 0.00 0.00; H(H) 1.65 0.75 0.65; O(X) 0.72 1.05 1.46; O -0.38 1.50 -1.19; O 0.65 -1.66 0.82; O -1.62 -0.63 0.94; O -0.47 -1.22 -1.50; N(Y) 1.98 0.17 -0.48; H 2.21 0.81 -1.23; H 2.52 -0.69 -0.57; Zn -2.35 -1.39 -0.81; Ga 0.80 -2.64 -0.87; Ga -0.67 -1.90 2.18; In -1.74 0.84 2.39; O 2.67 -2.65 -0.34; O 2.70 2.69 -0.58; In 1.03 2.80 2.65; O -0.03 3.89 1.06; O 3.85 -0.32 1.66; In 4.09 1.42 0.35; O 3.10 2.33 2.04; O -0.96 2.52 3.47", "rates": {"25 °C": {"log10_prefactor_per_s": 15.1, "log10_rate_once_there_per_s": -20.3, "log10_rate_at_1_bar_per_s": -20.3, "its_range_over_the_methods": [-21.9, -20.3], "free_energy_of_reaction_eV": 0.37}, "400 °C": {"log10_prefactor_per_s": 13.9, "log10_rate_once_there_per_s": -1.7, "log10_rate_at_1_bar_per_s": -4.5, "its_range_over_the_methods": [-7.2, -4.5], "free_energy_of_reaction_eV": 1.02}, "900 °C": {"log10_prefactor_per_s": 13.6, "log10_rate_once_there_per_s": 4.6, "log10_rate_at_1_bar_per_s": -0.4, "its_range_over_the_methods": [-2.0, -0.4], "free_energy_of_reaction_eV": 1.84}}}, "doubts": ["Some of these results are doubtful; see the notes after them."], "notes_on_the_results": {"doubts": ["With the gas taken from the path's start, the film relaxes to a form 0.11 eV over its first, so energies over the bare film may be too high by as much, and the barrier off by as much."]}}, {"cell": 3, "atoms_M_and_X": [8, 40], "chosen_for": "a low top", "outcome": "The path has one saddle. The molecule rests on another atom than M, and the barrier includes its move from there, where it may split more easily. With the rest of the film held, the reacting atoms have no unstable vibration at the top, so their softest stands in for it, and any rate is rougher.", "over_the_free_gas_and_the_bare_film_eV": {"before the top": {"r²SCAN+rVV10": -0.87, "r²SCAN": -0.52, "rev-vdW-DF2": -0.61, "PBE0-D3(BJ)": -0.84}, "top": {"r²SCAN+rVV10": 0.17, "r²SCAN": 0.52, "rev-vdW-DF2": 0.42, "PBE0-D3(BJ)": 0.26}, "products": {"r²SCAN+rVV10": 0.11, "r²SCAN": 0.47, "rev-vdW-DF2": 0.34, "PBE0-D3(BJ)": 0.22}}, "barrier_eV": {"r²SCAN+rVV10": 1.04, "r²SCAN": 1.04, "rev-vdW-DF2": 1.03, "PBE0-D3(BJ)": 1.1}, "r²SCAN+rVV10": {"zero-point_energies_to_add_eV": {"before the top": 0.15, "top": 0.1, "products": 0.11}, "bare_film": {"M's_neighbours_Å": "O 1.87, O 1.91, O 1.91, O 1.98, O 2.00", "X's_neighbours_Å": "Ga 1.81, Ga 1.91, In 2.14", "angles_at_X_from_M_degrees": [104, 105], "distances_Å": {"M–X": 1.91}, "Bader_charges": {"M": 1.94, "X": -1.28}, "gap_at_Γ_eV": {"r²SCAN+rVV10": 1.43, "PBE0-D3(BJ)": 3.34}}, "before the top": {"distances_Å": {"M–X": 1.92, "M–Y": 3.01, "Y–H": 1.03, "X–H": 1.76}, "Bader_charges": {"M": 1.94, "X": -1.29, "Y": -1.32, "H": 0.47}, "Y's_neighbours_Å": "H 1.02, H 1.03, H 1.03, Zn 2.03", "other_bonds_changed": {"made": {"Zn–N(Y)": 1}}, "gap_at_Γ_eV": {"r²SCAN+rVV10": 1.5, "PBE0-D3(BJ)": 3.42}}, "top": {"distances_Å": {"M–X": 2.61, "M–Y": 2.01, "Y–H": 3.12, "X–H": 0.97}, "Bader_charges": {"M": 1.93, "X": -1.3, "Y": -1.3, "H": 0.62}, "other_bonds_changed": {"made": {"Ga–O": 1, "Zn–N(Y)": 1}}, "gap_at_Γ_eV": {"r²SCAN+rVV10": 1.3, "PBE0-D3(BJ)": 3.19}}, "products": {"distances_Å": {"M–X": 2.82, "M–Y": 2.01, "Y–H": 3.63, "X–H": 0.99}, "Bader_charges": {"M": 1.92, "X": -1.31, "Y": -1.31, "H": 0.62}, "Y's_neighbours_Å": "H 1.02, H 1.02, Zn 1.95, Ga 2.01", "other_bonds_changed": {"made": {"Ga–O": 1, "Zn–N(Y)": 1}, "parted": {"Ga–O": 1}}, "gap_at_Γ_eV": {"r²SCAN+rVV10": 1.37, "PBE0-D3(BJ)": 3.26}}, "atoms_about_M_at_the_top_Å": "Ga(M) 0.00 0.00 0.00; O -0.02 -0.95 -1.66; O -1.32 1.41 -0.33; O -1.24 -1.23 0.93; O 1.31 -0.68 1.34; N(Y) 1.49 1.13 -0.73; H 2.31 1.15 -0.11; H 1.26 2.11 -0.85; O(X) 0.51 1.95 1.66; Zn 1.84 0.13 -2.35; O 2.36 -1.65 -1.35; Ga -1.08 2.79 1.23; In 1.61 0.66 2.98; H(H) 1.02 2.74 1.90; O 2.85 2.39 2.75; O 1.37 4.60 0.21; O -0.84 3.93 2.70; In 3.10 4.06 1.36; Ga 2.23 3.55 4.28; O 1.86 4.92 3.01", "rates": {"25 °C": {"log10_prefactor_per_s": 13.4, "log10_rate_once_there_per_s": -4.1, "log10_rate_at_1_bar_per_s": -4.1, "its_range_over_the_methods": [-5.6, -4.1], "free_energy_of_reaction_eV": 0.69}, "400 °C": {"log10_prefactor_per_s": 13.1, "log10_rate_once_there_per_s": 5.4, "log10_rate_at_1_bar_per_s": 2.6, "its_range_over_the_methods": [0.0, 2.6], "free_energy_of_reaction_eV": 1.33}, "900 °C": {"log10_prefactor_per_s": 13.1, "log10_rate_once_there_per_s": 8.7, "log10_rate_at_1_bar_per_s": 3.6, "its_range_over_the_methods": [2.1, 3.6], "free_energy_of_reaction_eV": 2.13}}}}, {"cell": 3, "atoms_M_and_X": [8, 65], "chosen_for": "a low top", "outcome": "The path has one saddle. The barrier counts from another minimum of the molecule's, which lies 0.02 eV under the path's start. The molecule rests on another atom than M, and the barrier includes its move from there, where it may split more easily. With the rest of the film held, the reacting atoms have no unstable vibration at the top, so their softest stands in for it, and any rate is rougher. M and X stay bonded in the products.", "over_the_free_gas_and_the_bare_film_eV": {"before the top": {"r²SCAN+rVV10": -0.87, "r²SCAN": -0.53, "rev-vdW-DF2": -0.61, "PBE0-D3(BJ)": -0.85}, "top": {"r²SCAN+rVV10": 0.26, "r²SCAN": 0.61, "rev-vdW-DF2": 0.5, "PBE0-D3(BJ)": 0.3}, "products": {"r²SCAN+rVV10": 0.12, "r²SCAN": 0.47, "rev-vdW-DF2": 0.39, "PBE0-D3(BJ)": 0.16}}, "barrier_eV": {"r²SCAN+rVV10": 1.13, "r²SCAN": 1.14, "rev-vdW-DF2": 1.11, "PBE0-D3(BJ)": 1.15}, "r²SCAN+rVV10": {"zero-point_energies_to_add_eV": {"before the top": 0.14, "top": 0.07, "products": 0.11}, "bare_film": {"M's_neighbours_Å": "O 1.87, O 1.91, O 1.91, O 1.98, O 2.00", "X's_neighbours_Å": "Ga 1.84, Ga 2.00, In 2.17, In 2.47", "angles_at_X_from_M_degrees": [93, 100, 121], "distances_Å": {"M–X": 2.0}, "Bader_charges": {"M": 1.94, "X": -1.31}, "gap_at_Γ_eV": {"r²SCAN+rVV10": 1.43, "PBE0-D3(BJ)": 3.34}}, "before the top": {"distances_Å": {"M–X": 2.06, "M–Y": 3.01, "Y–H": 1.03, "X–H": 2.45}, "Bader_charges": {"M": 1.94, "X": -1.31, "Y": -1.32, "H": 0.47}, "Y's_neighbours_Å": "H 1.02, H 1.03, H 1.03, Zn 2.04", "other_bonds_changed": {"made": {"Zn–N(Y)": 1}}, "gap_at_Γ_eV": {"r²SCAN+rVV10": 1.51, "PBE0-D3(BJ)": 3.42}}, "top": {"distances_Å": {"M–X": 2.33, "M–Y": 2.33, "Y–H": 1.66, "X–H": 1.0}, "Bader_charges": {"M": 1.96, "X": -1.34, "Y": -1.36, "H": 0.64}, "other_bonds_changed": {"made": {"Ga–O": 1, "Zn–N(Y)": 1}}, "gap_at_Γ_eV": {"r²SCAN+rVV10": 1.21, "PBE0-D3(BJ)": 3.06}}, "products": {"distances_Å": {"M–X": 2.46, "M–Y": 2.04, "Y–H": 2.05, "X–H": 0.97}, "Bader_charges": {"M": 1.95, "X": -1.3, "Y": -1.39, "H": 0.62}, "Y's_neighbours_Å": "H 1.02, H 1.02, Zn 1.97, Ga 2.04", "other_bonds_changed": {"made": {"Ga–O": 1, "Zn–N(Y)": 1}}, "gap_at_Γ_eV": {"r²SCAN+rVV10": 1.35, "PBE0-D3(BJ)": 3.21}}, "atoms_about_M_at_the_top_Å": "Ga(M) 0.00 0.00 0.00; O -1.35 1.14 -0.72; O 0.25 1.22 1.45; O 0.23 -0.98 -1.64; O -0.95 -1.45 0.90; H(H) 2.14 0.26 0.41; N(Y) 1.76 1.24 -0.88; O(X) 2.03 -0.52 1.03; H 1.29 2.12 -1.08; Zn 2.00 0.06 -2.40; H 2.67 1.59 -0.54; In 1.67 0.59 2.90; Ga 2.76 -2.09 0.31; O 2.61 -1.75 -1.49; O 1.77 -3.22 1.37; O 0.37 2.27 -3.27; O 2.78 -0.98 3.84; O 3.67 1.11 -3.15", "rates": {"25 °C": {"log10_prefactor_per_s": 13.8, "log10_rate_once_there_per_s": -5.3, "log10_rate_at_1_bar_per_s": -5.3, "its_range_over_the_methods": [-6.6, -5.2], "free_energy_of_reaction_eV": 0.69}, "400 °C": {"log10_prefactor_per_s": 13.3, "log10_rate_once_there_per_s": 4.9, "log10_rate_at_1_bar_per_s": 2.1, "its_range_over_the_methods": [-0.5, 2.1], "free_energy_of_reaction_eV": 1.31}, "900 °C": {"log10_prefactor_per_s": 13.2, "log10_rate_once_there_per_s": 8.3, "log10_rate_at_1_bar_per_s": 3.3, "its_range_over_the_methods": [1.8, 3.3], "free_energy_of_reaction_eV": 2.09}}}}, {"cell": 3, "atoms_M_and_X": [12, 84], "chosen_for": "being typical", "outcome": "The path has one saddle. The barrier counts from another minimum of the molecule's, which lies 0.03 eV under the path's start. The molecule rests on another atom than M, and the barrier includes its move from there, where it may split more easily. M and X stay bonded in the products.", "over_the_free_gas_and_the_bare_film_eV": {"before the top": {"r²SCAN+rVV10": 1.0, "r²SCAN": 1.31, "rev-vdW-DF2": 1.43, "PBE0-D3(BJ)": 0.86}, "top": {"r²SCAN+rVV10": 1.94, "r²SCAN": 2.27, "rev-vdW-DF2": 2.31, "PBE0-D3(BJ)": 1.86}, "products": {"r²SCAN+rVV10": 1.48, "r²SCAN": 1.81, "rev-vdW-DF2": 1.83, "PBE0-D3(BJ)": 1.4}}, "barrier_eV": {"r²SCAN+rVV10": 0.95, "r²SCAN": 0.95, "rev-vdW-DF2": 0.88, "PBE0-D3(BJ)": 1.0}, "r²SCAN+rVV10": {"zero-point_energies_to_add_eV": {"before the top": 0.16, "top": 0.03, "products": 0.14}, "top's_imaginary_wavenumber_with_the_rest_of_the_film_held_per_cm": 584, "bare_film": {"M's_neighbours_Å": "O 1.82, O 1.84, O 1.84, O 1.88", "X's_neighbours_Å": "Ga 1.84, Ga 1.87, Zn 1.92", "angles_at_X_from_M_degrees": [115, 122], "distances_Å": {"M–X": 1.84}, "Bader_charges": {"M": 1.9, "X": -1.29}, "gap_at_Γ_eV": {"r²SCAN+rVV10": 1.43, "PBE0-D3(BJ)": 3.34}}, "before the top": {"distances_Å": {"M–X": 1.84, "M–Y": 2.99, "Y–H": 1.03, "X–H": 4.2}, "Bader_charges": {"M": 1.9, "X": -1.3, "Y": -1.38, "H": 0.48}, "Y's_neighbours_Å": "H 1.02, H 1.03, H 1.04, In 2.13", "other_bonds_changed": {"made": {"In–O": 2, "In–N(Y)": 1}, "parted": {"In–O": 1}}, "gap_at_Γ_eV": {"r²SCAN+rVV10": 1.48, "PBE0-D3(BJ)": 3.4}}, "top": {"distances_Å": {"M–X": 1.95, "M–Y": 2.61, "Y–H": 1.48, "X–H": 1.12}, "Bader_charges": {"M": 1.91, "X": -1.3, "Y": -1.38, "H": 0.57}, "other_bonds_changed": {"made": {"In–O": 2, "In–N(Y)": 1}, "parted": {"In–O": 1}}, "gap_at_Γ_eV": {"r²SCAN+rVV10": 1.46, "PBE0-D3(BJ)": 3.37}}, "products": {"distances_Å": {"M–X": 2.01, "M–Y": 2.06, "Y–H": 2.5, "X–H": 1.01}, "Bader_charges": {"M": 1.92, "X": -1.32, "Y": -1.4, "H": 0.64}, "Y's_neighbours_Å": "H 1.03, H 1.03, Ga 2.06, In 2.13", "other_bonds_changed": {"made": {"In–O": 2, "In–N(Y)": 1}, "parted": {"In–O": 1}}, "gap_at_Γ_eV": {"r²SCAN+rVV10": 1.55, "PBE0-D3(BJ)": 3.43}}, "atoms_about_M_at_the_top_Å": "Ga(M) 0.00 0.00 0.00; O 0.08 0.51 -1.72; O -1.54 0.00 0.96; O 0.66 -1.70 -0.03; O(X) 1.27 1.09 1.00; H(H) 0.56 1.86 0.60; H -1.48 2.09 0.32; N(Y) -0.62 2.53 0.00; Zn -1.29 -0.38 -2.68; H -0.73 2.77 -0.99; In 1.35 2.13 -2.13; Zn 3.14 1.17 0.27; Ga 1.13 1.26 3.01; O -0.14 2.60 2.58; O 3.47 -0.55 1.26; O 1.83 3.49 -0.41; O -3.31 2.22 -0.42; In 0.20 4.12 1.07; Zn -2.87 4.07 0.27", "rates": {"25 °C": {"log10_prefactor_per_s": 14.9, "log10_rate_once_there_per_s": -1.1, "log10_rate_at_1_bar_per_s": -28.7, "its_range_over_the_methods": [-34.9, -27.4], "free_energy_of_reaction_eV": 2.09}, "400 °C": {"log10_prefactor_per_s": 13.9, "log10_rate_once_there_per_s": 6.8, "log10_rate_at_1_bar_per_s": -10.5, "its_range_over_the_methods": [-13.2, -9.9], "free_energy_of_reaction_eV": 2.78}, "900 °C": {"log10_prefactor_per_s": 13.6, "log10_rate_once_there_per_s": 9.6, "log10_rate_at_1_bar_per_s": -4.1, "its_range_over_the_methods": [-5.7, -3.7], "free_energy_of_reaction_eV": 3.66}}}, "doubts": ["Some of these results are doubtful; see the notes after them."], "notes_on_the_results": {"doubts": ["With the gas taken from the path's start, the film relaxes to a form 0.72 eV over its first, so energies over the bare film may be too high by as much, and the barrier off by as much."]}}], "run_times": ["r²SCAN+rVV10 relaxation of the film alone, in VASP, 3 runs (105 atoms): 842 to 3,823 s each on 16 vCPUs (AMD EPYC).", "a search for the reaction's paths with the learned potential PET-MAD and D3(BJ), 3 runs (109 atoms): 5,280 to 5,398 s each on 8 vCPUs (AMD EPYC).", "r²SCAN+rVV10 search for the saddle and its two sides, in VASP, with the learned potential PET-MAD choosing the steps, 6 runs (109 atoms): 4,064 to 8,213 s each on 16 vCPUs (AMD EPYC, Intel Xeon).", "r²SCAN+rVV10 relaxation of the products, in VASP, with the learned potential PET-MAD choosing the steps, 6 runs (109 atoms): 470 to 3,946 s each on 16 vCPUs (AMD EPYC, Intel Xeon).", "single points in r²SCAN+rVV10, then rev-vdW-DF2, then r²SCAN, then PBE0-D3(BJ), in VASP, 20 runs (4 to 109 atoms): 165 to 13,819 s each on 16 vCPUs (AMD EPYC, Intel Xeon).", "r²SCAN+rVV10 vibrations of the reacting atoms, by finite differences, in VASP, 24 runs (105 to 109 atoms): 1,702 to 7,617 s each on 16 vCPUs (AMD EPYC, Intel Xeon).", "r²SCAN+rVV10 single points with no spin, opposed spins and as a triplet, in VASP, 12 runs (109 atoms): 1,599 to 8,289 s each on 16 vCPUs (AMD EPYC, Intel Xeon).", "r²SCAN+rVV10 relaxation of the film once the gas is taken out, in VASP, with the learned potential PET-MAD choosing the steps, 6 runs (105 atoms): 1,637 to 3,519 s each on 16 vCPUs (AMD EPYC).", "r²SCAN+rVV10 relaxation and vibrations of the free gas, in VASP (4 atoms): 650 s on 16 vCPUs (Intel Xeon)."]}